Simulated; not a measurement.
{"formula": "Sc5TiAu6", "space_group": "Immm", "property": "plasma frequency and Fermi velocity", "method": {"name": "r²SCAN", "program": "The DFT code and BoltzTraP2 26.3.1", "known_error": "In our tests on 28 metals, its plasma frequencies missed the measured ones by 13% in the median and were mostly too high, most of all in the magnets Fe and FeSn, at 1.7 and 2.6 times the measured."}, "notes": ["BoltzTraP2 interpolated the bands from 8410 irreducible k-points. The sums over the Fermi surface are at 300 K, without spin–orbit coupling. The plasma frequency is Drude's, unscreened. All electrons are taken to have one mean free path λ, which isn't calculated. Correlations that make electrons heavier are left out.", "These are the figures of the magnetic order that is given, and can change much with that order.", "The remaining notes are on the crystal's structure and ground state.", "r²SCAN can give a metal moments that are too large, or that the real one lacks, and can choose the wrong order."], "caution": "The crystal's structure or ground state is in some doubt; see the notes after the results.", "structure": {"cell": {"a": 4.737, "b": 6.864, "c": 14.072}, "sites": [["Sc", "2a", 0, 0, 0], ["Sc", "4i", 0, 0, 0.3477], ["Sc", "4j", 0.5, 0, 0.1728], ["Ti", "2d", 0.5, 0, 0.5], ["Au", "4h", 0, 0.2761, 0.5], ["Au", "8l", 0, 0.2387, 0.1704]], "relaxed_in": "r²SCAN", "starting_structure": "a calculated one from the Alexandria database"}, "values": {"plasma_frequency_eV": 4.49, "rms_fermi_velocity_1e5_m_per_s": 4.61, "resistivity_times_mean_free_path_1e-16_ohm_m2": 12.3, "lowest_plasma_frequency_eV": 4.31, "highest_plasma_frequency_eV": 4.67, "resistivity_times_mean_free_path_along_best_axis_1e-16_ohm_m2": 11.4, "resistivity_times_mean_free_path_along_worst_axis_1e-16_ohm_m2": 14.4, "spin_polarisation_of_current_percent": -29}, "ground_state": {"method": "r²SCAN", "program": "dft", "energy_above_hull_meV_per_atom": 37, "magnetic_order": "ferromagnetic", "kind_of_order_is_decided_in_this_method": false}, "notes_on_the_results": {"notes": ["The plasma frequency is 4.67 eV along a, 4.48 along b and 4.31 along c, with a root mean square of 4.49.", "The resistivity times λ is 11.4 × 10⁻¹⁶ Ω m² along b, 11.6 along a and 14.4 along c, with a harmonic mean of 12.3.", "The mean plasma frequency is 2.68 eV for the majority spin and 3.60 eV for the minority spin, which add in squares. In these sums the two spins have 0.40 and 0.30 states per eV and atom, with root-mean-square velocities of 3.63 and 5.65 × 10⁵ m/s. With one relaxation time, the current's spin polarisation is 29%, in favour of the minority spin.", "The remaining notes are on the crystal's structure and ground state.", "The magnetic order is undecided, since the lowest states are too close to rank with confidence."]}, "run_times": {"this_property": ["r²SCAN single point with band energies, 33 runs (12 atoms, 432 k-points, spin-polarised): from 33 s (bands at 466 k-points) to 1.8 min (bands at 525 k-points) on 16 vCPUs, summing to 37 min.", "BoltzTraP2, band interpolation and Boltzmann transport, 5 runs (12 atoms, 15 bands): from 5 s (65 irreducible k-points) to 60 s (2,800 irreducible k-points) on 4 vCPUs (AMD EPYC), summing to 95 s.", "BoltzTraP2, band interpolation and Boltzmann transport (12 atoms, 15 bands, 8,410 irreducible k-points): 4.7 min on 32 vCPUs (AMD EPYC).", "Together these used 12 vCPU-hours."]}}